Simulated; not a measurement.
{"material": "amorphous Hf₀.₈Mg₀.₂O₁.₈ on monolayer MoS₂", "family": "amorphous insulators on monolayer channels", "design": {"channel": "MoS2", "host": "Hf", "guest": "Mg", "share": 0.2, "nitrogen": 0}, "what": "one periodic stack of amorphous Hf₀.₈Mg₀.₂O₁.₈ and monolayer MoS₂, with two interfaces", "formula": "Hf32Mg8Mo12H8O76S24", "method": "A stack is periodic, with one perfect trigonal prismatic sheet of 12 formula units between the two faces of a film of the insulator. The film was melted and quenched alone by the learned potential PET-MAD, with every mass set to 25 u, and four hydrogens on each face, which extra anions balance (two H₂O in an oxide). Restraints kept it within 21 Å, the anions apart, and each hydrogen on an anion near its face. That potential, with D3's dispersion, laid the sheet on the film and set the stack's height. Then r²SCAN+rVV10 relaxed its atoms for up to about eight steps at Γ, and r²SCAN at one other k-point lined up the sheet and the film's middle by the potentials at their atoms. The insulator's edges are medians over 6 cells of the glass alone, which PET-MAD quenched and r²SCAN relaxed. They are from PBE0 with 1/ε∞ of exact exchange, in one snapshot of PET-MAD's zero-point and 300 K vibrations. The sheet is cut from the 2H crystal, as r²SCAN+rVV10 relaxes that. Its edges are the free sheet's in HSE06, each moved as spin–orbit coupling moves r²SCAN's. The code is our DFT code, but for the crystal, the spin–orbit shifts and the glass's ε∞, which are VASP's.", "check_against_measurements": {"summary": "This method failed its check, against 20 barriers for holes by photoemission on MoS₂ and WS₂ of one or more layers. A change of insulator was 1.31 eV off (root mean square), where 0.5 was allowed and predicting no change gives 1.28. The values were 1.0 eV off, and the worst, one each of TiO₂ and ZnO, 2.5 eV. Three changes of channel on silica were 0.95 eV off, against 0.57. Six conduction edges by internal photoemission were from 0.4 eV too low to 1.4 eV too high. These figures are from before hydrogen was tethered to the anions in the melt. The channel's gap, which the barrier for electrons subtracts, is unchecked, as are the density, the permittivity and the bonds.", "properties": {}}, "caveats": ["The barriers rest on the dipoles of the film's faces, which the potential and the assumed amount of hydrogen set, and the standard errors leave that out. The potential feels no long-range field, and nothing keeps a film unpolarised. So a stack's barriers are for the film's middle, between faces whose own can differ by 2 eV. An insulator that is grown on a sheet may meet it quite differently, and its screening of the sheet's gap isn't included.", "A stack has a gap if r²SCAN gives it over 0.3 eV at its one k-point. The others are averaged in, and the mean is unsound if they are the majority.", "By our own rule, a cell is partly crystallised if its cations' strongest Bragg peak is over half a perfect crystal's. Glassy ones have 0.15 to 0.4 of it, and some lie between.", "The hybrid's gaps of these glasses can miss those of real films by about 2 eV either way. Silica's is 9.9 eV against a measured 8.9 (Afanas'ev and Stesmans, 2000).", "The quick quench leaves defects in some films, such as molecules of water, or silicon with under four anions."], "against_photoemission": "This very pair wasn't compared. In the check's HfO₂ on multilayer MoS₂, the barrier for holes is 0.19 eV above the median of 2 series of measurements (whose values span 0.2 eV). This design may miss by another amount.", "this_stack": {"electron_barrier_ev": 3.023, "hole_barrier_ev": 1.077, "r2scan_gap_at_one_k_point_ev": 2.046}, "mean_of_all_stacks": {"electron_barrier_ev": 2.757, "hole_barrier_ev": 1.343, "percent_with_a_gap": 100.0}, "partly_crystallised": false, "strongest_bragg_peak_of_the_cations": 0.219, "closest_pair_across_without_hydrogen": {"atoms": "S–O", "angstrom": 2.88}, "hydrogens_on_no_anion": 0, "oxygens_with_two_or_more_hydrogens": 1, "quench_ps": 14.7, "structure_from_learned_potential": {"lattice_angstrom": [[11.0, 0.0, 0.0], [-5.5, 9.526, 0.0], [0.0, 0.0, 23.249]], "sites_fractional": [["Mo", 0.1737, 0.6676, 0.05], ["S", 0.8389, 0.333, 0.9836], ["S", 0.8385, 0.3325, 0.1173], ["Mo", 0.3416, 0.0008, 0.0508], ["S", 0.0055, 0.6666, 0.9837], ["S", 0.0076, 0.6674, 0.117], ["Mo", 0.1729, 0.1665, 0.0506], ["S", 0.8363, 0.832, 0.9863], ["S", 0.8394, 0.8337, 0.1185], ["Mo", 0.3398, 0.5008, 0.0507], ["S", 0.0051, 0.1652, 0.9837], ["S", 0.0066, 0.1673, 0.1176], ["Mo", 0.5068, 0.8338, 0.0508], ["S", 0.173, 0.5001, 0.9835], ["S", 0.1733, 0.5006, 0.1167], ["Mo", 0.5069, 0.3331, 0.0511], ["S", 0.174, 0.9979, 0.9844], ["S", 0.1739, 0.0007, 0.1177], ["Mo", 0.6709, 0.6652, 0.0521], ["S", 0.341, 0.335, 0.9845], ["S", 0.3394, 0.3336, 0.1174], ["Mo", 0.8385, 0.0003, 0.0515], ["S", 0.5063, 0.6668, 0.9839], ["S", 0.5046, 0.6669, 0.1182], ["Mo", 0.6723, 0.166, 0.0506], ["S", 0.3417, 0.835, 0.9834], ["S", 0.3398, 0.834, 0.1174], ["Mo", 0.8391, 0.4996, 0.0508], ["S", 0.5068, 0.1674, 0.9839], ["S", 0.5067, 0.1669, 0.1179], ["Mo", 0.0058, 0.8327, 0.0511], ["S", 0.6726, 0.5006, 0.9845], ["S", 0.6725, 0.4989, 0.1184], ["Mo", 0.0056, 0.3328, 0.0503], ["S", 0.6732, 0.9999, 0.9841], ["S", 0.6723, 0.0003, 0.1181], ["Mg", 0.2732, 0.898, 0.5357], ["Hf", 0.5432, 0.1381, 0.6901], ["O", 0.3421, 0.0918, 0.6754], ["O", 0.3509, 0.5708, 0.5195], ["Hf", 0.9821, 0.8552, 0.5931], ["O", 0.5143, 0.1327, 0.4526], ["Hf", 0.7465, 0.9953, 0.6304], ["Hf", 0.1592, 0.253, 0.7963], ["O", 0.1361, 0.0482, 0.6172], ["O", 0.0807, 0.8801, 0.513], ["O", 0.1682, 0.8329, 0.6142], ["O", 0.1785, 0.6869, 0.5336], ["Hf", 0.8944, 0.1507, 0.4113], ["Hf", 0.5172, 0.4319, 0.7098], ["O", 0.0387, 0.2605, 0.4738], ["Hf", 0.3366, 0.1981, 0.5956], ["O", 0.0845, 0.4733, 0.7031], ["O", 0.7216, 0.9145, 0.7102], ["Mg", 0.7405, 0.7286, 0.7082], ["O", 0.9438, 0.8189, 0.6779], ["O", 0.7882, 0.3109, 0.5822], ["O", 0.8024, 0.555, 0.4501], ["O", 0.7506, 0.2209, 0.7319], ["O", 0.3427, 0.2564, 0.3208], ["Hf", 0.0736, 0.0046, 0.4472], ["O", 0.2819, 0.8409, 0.4448], ["Mg", 0.7654, 0.0609, 0.7742], ["O", 0.636, 0.6526, 0.5377], ["O", 0.0407, 0.4509, 0.5984], ["O", 0.6585, 0.3568, 0.8483], ["O", 0.21, 0.6921, 0.3275], ["O", 0.3843, 0.3681, 0.7849], ["Hf", 0.4355, 0.9076, 0.8122], ["Hf", 0.2145, 0.8591, 0.3623], ["O", 0.5742, 0.7994, 0.6088], ["O", 0.5493, 0.279, 0.75], ["Hf", 0.4723, 0.5849, 0.5965], ["O", 0.1236, 0.2304, 0.716], ["Mg", 0.8837, 0.334, 0.6671], ["Hf", 0.067, 0.4928, 0.3101], ["Hf", 0.1709, 0.943, 0.8478], ["O", 0.917, 0.5533, 0.3377], ["O", 0.8565, 0.6544, 0.2313], ["O", 0.7729, 0.0775, 0.5428], ["O", 0.6403, 0.369, 0.5238], ["Hf", 0.9461, 0.2721, 0.5482], ["O", 0.8739, 0.9697, 0.4624], ["O", 0.0497, 0.5476, 0.4403], ["Mg", 0.4859, 0.7755, 0.7022], ["O", 0.1941, 0.4182, 0.2957], ["O", 0.4143, 0.0887, 0.5582], ["O", 0.4338, 0.3745, 0.4275], ["O", 0.8344, 0.9019, 0.5781], ["O", 0.2036, 0.7822, 0.832], ["O", 0.4232, 0.0099, 0.3491], ["O", 0.6116, 0.0712, 0.6235], ["O", 0.6453, 0.3299, 0.366], ["O", 0.8239, 0.4694, 0.6785], ["O", 0.2315, 0.1696, 0.8648], ["O", 0.9507, 0.5112, 0.8066], ["O", 0.6503, 0.7089, 0.4379], ["Hf", 0.6219, 0.159, 0.533], ["O", 0.9482, 0.125, 0.8169], ["O", 0.5102, 0.5891, 0.3236], ["O", 0.3894, 0.0517, 0.8437], ["O", 0.4377, 0.7491, 0.4056], ["O", 0.6399, 0.5725, 0.6403], ["O", 0.0243, 0.8001, 0.4083], ["O", 0.5163, 0.6182, 0.7225], ["O", 0.9256, 0.3148, 0.3591], ["O", 0.5451, 0.3051, 0.638], ["Hf", 0.6226, 0.7712, 0.361], ["O", 0.4673, 0.9505, 0.7282], ["O", 0.25, 0.4626, 0.418], ["Hf", 0.3388, 0.4283, 0.3468], ["Hf", 0.2667, 0.6391, 0.4594], ["Mg", 0.4555, 0.2497, 0.8273], ["O", 0.8993, 0.6427, 0.5631], ["Hf", 0.5058, 0.9561, 0.4201], ["Hf", 0.8267, 0.407, 0.4037], ["Hf", 0.9111, 0.7253, 0.3087], ["O", 0.7045, 0.5569, 0.7541], ["O", 0.2353, 0.0512, 0.3932], ["Hf", 0.0013, 0.6772, 0.483], ["Hf", 0.6039, 0.506, 0.4791], ["O", 0.1497, 0.0024, 0.772], ["Mg", 0.1552, 0.0895, 0.3203], ["O", 0.103, 0.8945, 0.2987], ["O", 0.5459, 0.9242, 0.5015], ["O", 0.515, 0.8359, 0.2902], ["O", 0.8014, 0.8134, 0.3259], ["O", 0.369, 0.7087, 0.7811], ["Hf", 0.7682, 0.4191, 0.7691], ["Hf", 0.1546, 0.3618, 0.6534], ["O", 0.1597, 0.7376, 0.7126], ["Hf", 0.1528, 0.6426, 0.6303], ["Hf", 0.1433, 0.599, 0.7786], ["Hf", 0.157, 0.9221, 0.6953], ["Hf", 0.6949, 0.8556, 0.5089], ["Hf", 0.4478, 0.2062, 0.3843], ["O", 0.4279, 0.3947, 0.5447], ["O", 0.001, 0.489, 0.2318], ["Hf", 0.2571, 0.3516, 0.4913], ["O", 0.1532, 0.3068, 0.5697], ["O", 0.9311, 0.194, 0.6356], ["O", 0.1911, 0.4444, 0.8101], ["O", 0.6229, 0.9669, 0.8322], ["O", 0.3154, 0.6125, 0.6405], ["Hf", 0.7355, 0.4671, 0.6029], ["Mg", 0.3999, 0.5547, 0.7925], ["O", 0.0392, 0.1145, 0.3765], ["O", 0.6927, 0.9914, 0.3876], ["O", 0.9751, 0.8653, 0.8711], ["O", 0.3548, 0.3875, 0.6494], ["O", 0.2179, 0.1526, 0.4989], ["O", 0.8005, 0.255, 0.4655], ["H", 0.8825, 0.5858, 0.2198], ["H", 0.5156, 0.924, 0.2944], ["H", 0.4153, 0.7656, 0.2913], ["H", 0.0475, 0.4722, 0.2003], ["H", 0.9254, 0.0626, 0.8493], ["H", 0.7078, 0.3823, 0.8842], ["H", 0.9022, 0.8095, 0.898], ["H", 0.2318, 0.1983, 0.9042]]}, "structure_after_r2scan": {"lattice_angstrom": [[11.0, 0.0, 0.0], [-5.5, 9.526, 0.0], [0.0, 0.0, 23.249]], "sites_fractional": [["Mo", 0.1836, 0.6597, 0.0498], ["S", 0.8499, 0.3261, 0.9831], ["S", 0.8499, 0.325, 0.1173], ["Mo", 0.3512, 0.9927, 0.0501], ["S", 0.0159, 0.659, 0.9829], ["S", 0.0182, 0.6602, 0.1173], ["Mo", 0.1838, 0.1592, 0.0499], ["S", 0.8467, 0.8242, 0.9852], ["S", 0.8507, 0.8265, 0.119], ["Mo", 0.3504, 0.493, 0.0508], ["S", 0.0152, 0.1583, 0.9833], ["S", 0.0182, 0.1601, 0.1175], ["Mo", 0.5173, 0.8261, 0.0508], ["S", 0.1842, 0.4929, 0.9829], ["S", 0.1833, 0.4931, 0.1172], ["Mo", 0.5175, 0.3255, 0.051], ["S", 0.183, 0.9896, 0.983], ["S", 0.1839, 0.9927, 0.1171], ["Mo", 0.6829, 0.6589, 0.0523], ["S", 0.3529, 0.3283, 0.9838], ["S", 0.3497, 0.3251, 0.1177], ["Mo", 0.8496, 0.9923, 0.0512], ["S", 0.5178, 0.6593, 0.984], ["S", 0.5157, 0.6593, 0.1187], ["Mo", 0.6835, 0.1589, 0.0504], ["S", 0.3519, 0.8264, 0.9827], ["S", 0.3499, 0.8259, 0.1174], ["Mo", 0.8507, 0.4928, 0.0508], ["S", 0.5179, 0.16, 0.9831], ["S", 0.5169, 0.1583, 0.1179], ["Mo", 0.0156, 0.8249, 0.0506], ["S", 0.6839, 0.4938, 0.9844], ["S", 0.6837, 0.4913, 0.1187], ["Mo", 0.0169, 0.3261, 0.0501], ["S", 0.6839, 0.9923, 0.9834], ["S", 0.6832, 0.9927, 0.1182], ["Mg", 0.272, 0.902, 0.5353], ["Hf", 0.5409, 0.1417, 0.6895], ["O", 0.3399, 0.0963, 0.6765], ["O", 0.3494, 0.5741, 0.5188], ["Hf", 0.9826, 0.8586, 0.5932], ["O", 0.5093, 0.1364, 0.4519], ["Hf", 0.7433, 0.9972, 0.6285], ["Hf", 0.1519, 0.2518, 0.7982], ["O", 0.1362, 0.0513, 0.6176], ["O", 0.0782, 0.8824, 0.5125], ["O", 0.1683, 0.8362, 0.6148], ["O", 0.1772, 0.6894, 0.5329], ["Hf", 0.89, 0.1522, 0.4118], ["Hf", 0.512, 0.4344, 0.7108], ["O", 0.036, 0.2674, 0.4736], ["Hf", 0.3356, 0.2025, 0.596], ["O", 0.0924, 0.4786, 0.7031], ["O", 0.7067, 0.9108, 0.708], ["Mg", 0.7383, 0.7297, 0.708], ["O", 0.9419, 0.8225, 0.6782], ["O", 0.7888, 0.317, 0.582], ["O", 0.8008, 0.557, 0.4508], ["O", 0.7485, 0.2255, 0.7306], ["O", 0.3397, 0.2579, 0.3194], ["Hf", 0.0684, 0.0047, 0.4466], ["O", 0.2798, 0.8449, 0.4445], ["Mg", 0.7556, 0.0619, 0.7725], ["O", 0.6395, 0.649, 0.5376], ["O", 0.046, 0.4538, 0.5998], ["O", 0.6605, 0.3604, 0.8485], ["O", 0.21, 0.6932, 0.3301], ["O", 0.3776, 0.3644, 0.7885], ["Hf", 0.4317, 0.9116, 0.8151], ["Hf", 0.2127, 0.8626, 0.3621], ["O", 0.5826, 0.8079, 0.5948], ["O", 0.5479, 0.2827, 0.7501], ["Hf", 0.4704, 0.5888, 0.5942], ["O", 0.1181, 0.2241, 0.718], ["Mg", 0.8818, 0.3397, 0.6653], ["Hf", 0.0656, 0.4947, 0.3117], ["Hf", 0.1642, 0.9423, 0.849], ["O", 0.9146, 0.5552, 0.3372], ["O", 0.8613, 0.6587, 0.2304], ["O", 0.7737, 0.0826, 0.5432], ["O", 0.6367, 0.3717, 0.5242], ["Hf", 0.9451, 0.276, 0.5485], ["O", 0.8708, 0.974, 0.4625], ["O", 0.0467, 0.5501, 0.4395], ["Mg", 0.4783, 0.7755, 0.7076], ["O", 0.1914, 0.4202, 0.2949], ["O", 0.412, 0.0936, 0.5582], ["O", 0.4265, 0.3735, 0.4272], ["O", 0.8396, 0.9091, 0.5773], ["O", 0.2016, 0.7844, 0.8341], ["O", 0.4204, 0.0132, 0.3481], ["O", 0.6079, 0.0727, 0.6232], ["O", 0.641, 0.3381, 0.3669], ["O", 0.8229, 0.4749, 0.6779], ["O", 0.2038, 0.158, 0.8681], ["O", 0.9487, 0.5159, 0.8063], ["O", 0.6453, 0.7091, 0.438], ["Hf", 0.6201, 0.1627, 0.5317], ["O", 0.9374, 0.13, 0.8164], ["O", 0.5056, 0.5909, 0.3246], ["O", 0.3834, 0.0557, 0.847], ["O", 0.4376, 0.754, 0.4066], ["O", 0.6351, 0.577, 0.6418], ["O", 0.02, 0.8009, 0.4073], ["O", 0.5102, 0.6179, 0.7263], ["O", 0.923, 0.3175, 0.3596], ["O", 0.5425, 0.3102, 0.6386], ["Hf", 0.6198, 0.7736, 0.3614], ["O", 0.4659, 0.9584, 0.7317], ["O", 0.2473, 0.4661, 0.4172], ["Hf", 0.3347, 0.4285, 0.3465], ["Hf", 0.2642, 0.6418, 0.4584], ["Mg", 0.46, 0.2533, 0.8272], ["O", 0.8996, 0.6459, 0.564], ["Hf", 0.5046, 0.9611, 0.4194], ["Hf", 0.8229, 0.4097, 0.4034], ["Hf", 0.9102, 0.7281, 0.3091], ["O", 0.7014, 0.5589, 0.7545], ["O", 0.2308, 0.0531, 0.3927], ["Hf", 0.9995, 0.6795, 0.483], ["Hf", 0.6007, 0.5071, 0.4773], ["O", 0.1452, 0.0006, 0.7731], ["Mg", 0.1508, 0.092, 0.32], ["O", 0.101, 0.8966, 0.2981], ["O", 0.5488, 0.9366, 0.5003], ["O", 0.5076, 0.835, 0.2905], ["O", 0.798, 0.813, 0.326], ["O", 0.3671, 0.7115, 0.7851], ["Hf", 0.7677, 0.423, 0.7673], ["Hf", 0.1453, 0.352, 0.6547], ["O", 0.1605, 0.7415, 0.7135], ["Hf", 0.1586, 0.6481, 0.6306], ["Hf", 0.1416, 0.6029, 0.7794], ["Hf", 0.1554, 0.9244, 0.6956], ["Hf", 0.69, 0.8554, 0.5107], ["Hf", 0.4431, 0.2079, 0.3835], ["O", 0.4236, 0.3974, 0.5449], ["O", 0.0022, 0.4922, 0.2323], ["Hf", 0.2522, 0.3524, 0.4908], ["O", 0.1503, 0.3053, 0.5701], ["O", 0.9274, 0.1947, 0.6369], ["O", 0.1841, 0.4434, 0.8111], ["O", 0.6199, 0.9717, 0.8343], ["O", 0.3348, 0.6451, 0.6408], ["Hf", 0.7317, 0.4725, 0.6021], ["Mg", 0.3923, 0.552, 0.7949], ["O", 0.0357, 0.1185, 0.3763], ["O", 0.6895, 0.9945, 0.3853], ["O", 0.9681, 0.8407, 0.8734], ["O", 0.35, 0.3932, 0.6505], ["O", 0.2123, 0.1543, 0.4973], ["O", 0.7938, 0.2553, 0.4643], ["H", 0.8886, 0.5899, 0.2205], ["H", 0.5101, 0.9242, 0.2946], ["H", 0.4077, 0.766, 0.2949], ["H", 0.0491, 0.471, 0.2023], ["H", 0.9063, 0.089, 0.8541], ["H", 0.7146, 0.3896, 0.8832], ["H", 0.874, 0.7644, 0.876], ["H", 0.2024, 0.1888, 0.9068]]}, "definitions": "The barrier for holes is the channel's valence edge less the insulator's, and that for electrons is the insulator's conduction edge less the channel's. By our own rule, the glass's valence edge passes over one filled level for every 20 anions, which in oxides usually puts it 0.2 to 0.7 eV under the highest, and with nitrogen can put it further. Its conduction edge passes over up to as many empty levels that are spread over fewer than ten atoms.", "run_times": ["r²SCAN and HSE06 on the channel in our DFT code, 2 runs (3 to 12 atoms): 8 to 30 s each on 16 vCPUs (AMD EPYC, Intel Xeon).", "melt, quench and vibrations of the glass with PET-MAD, 6 runs (98 atoms): 1,162 to 2,651 s each on 4 vCPUs (AMD EPYC, Intel Xeon).", "r²SCAN relaxation of the glass in our DFT code, 6 runs (98 atoms): 187 to 298 s each on 16 vCPUs (AMD EPYC).", "levels of the glass in our DFT code, once with HSE06 and twice with dielectric-dependent PBE0, 6 runs (98 atoms): 358 to 426 s each on 16 vCPUs (AMD EPYC).", "melt and quench of the film with PET-MAD, 16 runs (124 atoms): 1,850 to 2,844 s each on 4 vCPUs (AMD EPYC).", "relaxation of the sheet on the film with PET-MAD and D3, 16 runs (160 atoms): 450 to 684 s each on 4 vCPUs (AMD EPYC).", "r²SCAN+rVV10 relaxation of the stack in our DFT code, 16 runs (160 atoms): 81 to 270 s each on 16 vCPUs (AMD EPYC, Intel Xeon)."]}